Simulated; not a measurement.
{"formula": "FrCo3O6", "space_group": "C2/m", "property": "magnetocrystalline anisotropy and orbital moments", "method": {"name": "r²SCAN with spin–orbit coupling, by second variation with a local stand-in for r²SCAN's exchange–correlation kernel in the spins' response", "program": "dft", "known_error": "Our tests hardly cover such a crystal, and so don't give its error."}, "notes": ["These values belong to the calculated collinear order, which may well not be the real one, and another order would have others.", "Orbital moments are means over a site's atoms, within atomic spheres, in second variation, and positive where parallel to the atom's spin.", "The finest k-mesh has 480 points, with 164 empty bands and a smearing of 0.05 eV.", "The anisotropy is for 0 K, and includes the dipolar energy. We haven't tested the orbital moments against measurements.", "The remaining notes are on the crystal's structure and ground state.", "Nearly all the compounds of Fr from which the hull is built are copies of like elements' compounds, so a missing competing phase is likelier than usual.", "In our tests on oxides, the gap in r²SCAN with a U missed measured ones by 0.5 eV on average, and was about as often too wide as too narrow.", "r²SCAN+U can choose the wrong magnetic order, or give one to a crystal that really has none."], "caution": "Some of these results are doubtful; see the notes after them.", "structure": {"cell": {"a": 4.877, "b": 8.432, "c": 7.429, "beta": 104.34}, "sites": [["Fr", "2a", 0, 0, 0], ["Co", "2d", 0, 0.5, 0.5], ["Co", "4h", 0, 0.1667, 0.5], ["O", "4i", 0.2143, 0, 0.6331], ["O", "8j", 0.2176, 0.3311, 0.6322]], "relaxed_in": "r²SCAN+U (U = 2.3 eV on Co)", "starting_structure": "a guess, made by putting other elements into another crystal's structure, with its cell estimated from like compounds, by learned potentials and a fit to DFT's volumes"}, "values": {"anisotropy_constant_MJ_per_m3": 0.23, "anisotropy_energy_meV_per_magnetic_atom": 0.11, "easy_axis": "[1 0 0.73]", "hard_axis": "b", "direction_is_clear_of_the_known_error": null, "orbital_moments_μB": {"spins along [1 0 0.73]": {"Co1": -0.011, "Co2": 0.029}, "spins along [1 0 −0.54]": {"Co1": -0.003, "Co2": 0.037}}}, "ground_state": {"method": "r²SCAN+U", "program": "dft", "energy_above_hull_meV_per_atom": 0, "magnetic_order": "antiferromagnetic"}, "notes_on_the_results": {"notes": ["In the calculated order, spins are opposed in 2/3 of the Co2–Co2 pairs at 2.81 Å. An element's sites are numbered as they come in the structure. The real crystal's pattern can be another.", "These values may be far off, even in sign, since it is an insulator whose Co has 3 of one spin's d orbitals, and 2 of the other's, over 80% full.", "Spin–orbit coupling is added to the collinear state by second variation. In r²SCAN the spin moments within atomic spheres are Co1 ±0.04, Co2 ±0.79 μB. This calculation leaves out the U, so its moments and gap differ from the ground state's. Without spin–orbit coupling, and on a rough k-mesh, the gap is about 0.4 eV.", "The easiest direction comes out as [1 0 0.73]. Spins along [1 0 −0.54] cost 0.107 meV per magnetic atom more, and along b, the hardest, 0.506. The barrier between the first two is K = 0.232 MJ/m³. In our tests on insulators semilocal functionals have missed by as much as this K, so which direction is easiest is in some doubt.", "In meV per magnetic atom, the energy along [1 0 −0.54] less that along [1 0 0.73] is made of +0.104 from spin–orbit coupling in second variation and +0.003 from the dipolar fields of every atom's moment, an anion's too (without a sample's shape). Half the change in each element's spin–orbit energy is Fr −0.001, Co +0.082, O +0.009. That splits what two elements cause together equally between them, and would add up to the first part if second order were exact.", "The DFT code's own check of how the spins respond is poor here, so second variation may be far off a self-consistent result."]}, "run_times": {"this_property": ["r²SCAN single point with force-theorem magnetic anisotropy, 6 runs (20 atoms, spin-polarised): from 52 s (36 k-points) to 5.8 min (60 k-points, 480-point k-mesh for the non-self-consistent bands) on 16 vCPUs (Intel Xeon), summing to 13 min.", "pymatgen, Ewald sums of magnetic dipoles: 1 s on 4 vCPUs (AMD EPYC).", "Together these used 3.5 vCPU-hours."]}}